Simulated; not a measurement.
{"conductor": "IrAl (CsCl type)", "boundary": "Σ31 (7-32)[11-2] symmetric tilt boundary", "disorientation_deg": 52.2, "series": ["The resistance of grain boundaries in IrAl (CsCl type): symmetric tilt about [11-2]", "The resistance of the Σ31 (7-32)[11-2] symmetric tilt boundary in cubic conductors"], "method": "Landauer transmission at zero bias between two semi-infinite perfect crystals, from plane-wave PAW DFT in our DFT code, in r²SCAN, PBEsol, LAK (the meta-GGA of Lebeda, Aschebrock and Kümmel) and PBEsol+SOC (with spin–orbit coupling), all on one structure. The junction's potential comes from a slab of 254 atoms, with about 15 Å or more of each crystal, k-points that span 57 Å or more, Fermi–Dirac occupations at 300 K and no search for lower electronic states. Each crystal's potential comes from a bulk run of its own. The plane waves fade out smoothly around 570 eV in r²SCAN, 330 eV in PBEsol, 570 eV in LAK and 330 eV in PBEsol+SOC. The conductance per area, G, is averaged over the electrons' energies at 300 K, with the atoms at rest, and is summed over 1,182 inequivalent k-points in r²SCAN, which the program refined. With G₁ and G₂ the perfect crystals' ballistic conductances, the specific resistance is 1/G − (1/G₁ + 1/G₂)/2, a formula that takes the arriving electrons' directions to be randomised. 1 fΩ m² is 10⁻¹⁵ Ω m². In r²SCAN, PBEsol, LAK and PBEsol+SOC we left out the program's second self-consistent run, at 300 K and on refined k-points.", "structure_found_by": "The clean boundary is flat, ordered and at 0 K. 1,173 trials on interatomic potentials, ranked by the learned potential PET-MAD, proposed its forms, at the crystal's own composition. r²SCAN relaxed the best in a periodic bicrystal, whose boundaries are about 13 Å apart, and this is the lowest that ended soundly, or the simplest that ties with it. It was then set between two perfect crystals at r²SCAN's lattice, which were held at the offset of that bicrystal's grains, and r²SCAN relaxed the 19 Å between them again, in a slab with about 7 Å or more of each.", "tests": "On 15 ordered grain boundaries in 11 conductors, 25 Å of each crystal in the slab changed the resistance by at most 0.5%. Relaxing a region about 10 Å thicker around each of those boundaries changed its resistance by at most 2%. As a second code, SIESTA with TBtrans repeated 200 of our smaller ordered boundaries in PBEsol, on the same structures and by the same formula. Of those, 95 had a guest, and 183 were drawn at random. It gave no result on 2 more. Our DFT code's whole resistance differed from SIESTA's by a median 1.3%, and by at most 20%.", "lab_check": "We found no usable measurement of the resistance of a boundary or fault in such a compound. On elemental metals' clean boundaries this method missed its lab check, as in earlier studies, since real polycrystals resisted up to several times as much.", "doubts": ["Some of these results are doubtful; see the notes after them."], "results": {"r²SCAN": {"specific_resistance_fOhm_m2": 7.95, "conductance_per_fOhm_m2": 0.08968, "perfect_crystal's_ballistic_conductance_per_fOhm_m2": 0.312, "percent_of_channels_reflected": 71.3, "program's_estimate_of_the_k_sum's_error_in_the_conductance_percent": 0.8}, "PBEsol": {"specific_resistance_fOhm_m2": 6.98, "conductance_per_fOhm_m2": 0.09979, "perfect_crystal's_ballistic_conductance_per_fOhm_m2": 0.329, "percent_of_channels_reflected": 69.7, "program's_estimate_of_the_k_sum's_error_in_the_conductance_percent": 0.8}, "LAK": {"specific_resistance_fOhm_m2": 9.63, "conductance_per_fOhm_m2": 0.07594, "perfect_crystal's_ballistic_conductance_per_fOhm_m2": 0.283, "percent_of_channels_reflected": 73.1, "program's_estimate_of_the_k_sum's_error_in_the_conductance_percent": 0.8}, "PBEsol+SOC": {"specific_resistance_fOhm_m2": 7.94, "conductance_per_fOhm_m2": 0.08958, "perfect_crystal's_ballistic_conductance_per_fOhm_m2": 0.31, "percent_of_channels_reflected": 71.1, "program's_estimate_of_the_k_sum's_error_in_the_conductance_percent": 0.8}}, "range_across_methods_as_percent_of_their_mean": 32.6, "resistivity_that_one_such_boundary_across_a_line_every_10_nm_would_add_uOhm_cm": {"r²SCAN": 79.5, "PBEsol": 69.8, "LAK": 96.3, "PBEsol+SOC": 79.4}, "copper_calculated_likewise": {"boundary": "Σ5 (210)[001] symmetric tilt boundary", "specific_resistance_fOhm_m2": {"r²SCAN": 0.142, "PBEsol": 0.14, "LAK": 0.146}, "this_boundary's_over_that": {"r²SCAN": 56, "PBEsol": 50, "LAK": 66}}, "the_boundary": {"about": "In r²SCAN, for the clean boundary in the periodic bicrystal. A bond joins unlike atoms within 3.24 Å. An atom is disturbed if its neighbours lie, as a root mean square, over a tenth of the shortest bond from their places in either grain.", "lattice_constants_A": [2.994, 2.994, 2.994], "energy_J_m2": 1.571, "excess_volume_A3_per_A2": 0.5, "repeat's_area_A2": 70.6, "the_boundary's_plane_is": "no mirror or glide plane", "disturbed_atoms_per_nm2": 34.0, "net_bonds_missing_per_nm2": 15.6, "shortest_distances_A": {"bicrystal": {"Al–Al": 2.49, "Al–Ir": 2.41, "Ir–Ir": 2.5}, "bulk": {"Al–Al": 2.99, "Al–Ir": 2.59, "Ir–Ir": 2.99}}}, "its_electrons": {"method": "r²SCAN", "percent_reflected_at_0.15_eV_below_the_Fermi_level_at_it_and_0.15_eV_above": [67, 71, 75], "least_and_most_Bader_charge_e": {"between_the_crystals": {"Al": [2.03, 2.33], "Ir": [-3.18, -1.95]}, "in_the_lower_crystal": {"Al": 2.33, "Ir": -2.33}}}, "structure": {"repeat_in_the_plane_A": [[7.3328, 0.0, 0.0], [2.4443, 9.6231, 0.0]], "lower_crystal": {"fills_the_heights_below_A": 3.577, "vectors_A": [[-7.3328, 0.0, 0.0], [-2.4443, -9.6231, 0.0], [1.2221, -4.0355, 0.3802]], "atoms_A": [["Ir", 4.248, 6.867, 6.428], ["Al", 4.248, 9.195, 7.569]]}, "atoms_between_A": [["Al", 1.812, 1.438, 3.76], ["Ir", 3.038, 6.249, 3.778], ["Al", 5.486, 7.024, 4.144], ["Ir", 4.259, 2.214, 4.154], ["Al", 6.701, 2.993, 4.533], ["Ir", 7.92, 7.803, 4.524], ["Al", 3.036, 8.58, 4.908], ["Ir", 1.82, 3.77, 4.908], ["Al", 4.274, 4.545, 5.29], ["Ir", 5.488, 9.355, 5.28], ["Al", 5.484, 0.513, 5.689], ["Ir", 6.707, 5.323, 5.662], ["Al", 1.82, 6.105, 6.054], ["Ir", 0.603, 1.292, 6.036], ["Al", 3.058, 2.062, 6.44], ["Ir", 4.281, 6.872, 6.427], ["Ir", 5.488, 2.849, 6.803], ["Al", 6.714, 7.659, 6.843], ["Ir", 9.154, 8.426, 7.149], ["Al", 7.941, 3.616, 7.199], ["Al", 4.302, 9.207, 7.547], ["Ir", 3.07, 4.399, 7.562], ["Ir", 4.275, 0.37, 7.958], ["Al", 5.5, 5.189, 8.017], ["Ir", 7.948, 5.948, 8.3], ["Al", 6.713, 1.143, 8.343], ["Ir", 1.853, 1.906, 8.684], ["Al", 3.088, 6.731, 8.708], ["Ir", 5.516, 7.532, 9.122], ["Al", 4.282, 2.717, 9.16], ["Ir", 6.732, 3.467, 9.421], ["Al", 7.945, 8.276, 9.498], ["Ir", 3.104, 9.071, 9.732], ["Al", 1.915, 4.264, 9.812], ["Ir", 4.315, 5.086, 10.302], ["Al", 2.999, 0.204, 10.456], ["Ir", 5.487, 0.982, 10.591], ["Al", 6.736, 5.829, 10.677], ["Ir", 1.918, 6.635, 10.932], ["Al", 0.723, 1.72, 10.997], ["Ir", 3.117, 2.571, 11.39], ["Al", 4.284, 7.382, 11.705], ["Al", 5.561, 3.343, 11.771], ["Ir", 6.751, 8.143, 11.8], ["Al", 9.363, 8.976, 11.893], ["Ir", 8.052, 4.091, 11.89], ["Al", 4.356, 0.877, 13.128], ["Ir", 6.811, 1.599, 13.137], ["Ir", 5.603, 5.588, 13.136], ["Al", 8.177, 6.363, 13.144], ["Al", 3.155, 4.52, 13.176], ["Ir", 4.425, 9.448, 13.608], ["Al", 9.276, 8.855, 14.371], ["Ir", 8.072, 4.025, 14.392], ["Al", 5.581, 3.308, 14.514], ["Ir", 6.812, 8.057, 14.536], ["Al", 4.294, 7.211, 14.666], ["Ir", 3.163, 2.486, 14.883], ["Al", 0.779, 1.642, 15.241], ["Ir", 1.933, 6.515, 15.372], ["Al", 6.764, 5.746, 15.617], ["Ir", 5.554, 0.925, 15.698], ["Al", 3.114, 0.137, 15.927], ["Ir", 4.345, 4.979, 16.007], ["Al", 1.944, 4.17, 16.477], ["Ir", 3.163, 8.982, 16.489], ["Al", 7.995, 8.195, 16.798], ["Ir", 6.779, 3.39, 16.867], ["Al", 4.329, 2.632, 17.134], ["Ir", 5.561, 7.438, 17.181], ["Ir", 1.899, 1.825, 17.591], ["Al", 3.135, 6.646, 17.575], ["Al", 6.775, 1.068, 17.928], ["Ir", 7.995, 5.869, 18.0], ["Al", 5.551, 5.1, 18.285], ["Ir", 4.331, 0.29, 18.331], ["Ir", 3.117, 4.314, 18.728], ["Al", 4.353, 9.129, 18.721], ["Ir", 9.224, 8.359, 19.101], ["Al", 7.988, 3.538, 19.091], ["Al", 6.768, 7.579, 19.449], ["Ir", 5.539, 2.767, 19.484], ["Al", 3.108, 1.982, 19.846], ["Ir", 4.329, 6.795, 19.859], ["Al", 1.875, 6.027, 20.23], ["Ir", 0.657, 1.212, 20.245], ["Al", 5.544, 0.437, 20.598], ["Ir", 6.759, 5.246, 20.629], ["Al", 4.327, 4.467, 20.997], ["Ir", 5.545, 9.279, 21.0], ["Al", 3.097, 8.505, 21.373], ["Ir", 1.874, 3.691, 21.377], ["Al", 6.757, 2.915, 21.753], ["Ir", 7.985, 7.732, 21.746], ["Al", 5.543, 6.95, 22.141], ["Ir", 4.316, 2.138, 22.13], ["Al", 1.87, 1.361, 22.524], ["Ir", 3.093, 6.175, 22.506]], "upper_crystal": {"fills_the_heights_above_A": 22.706, "vectors_A": [[7.3328, 0.0, 0.0], [2.4443, 9.6231, 0.0], [-1.2221, 4.0355, 0.3802]], "atoms_A": [["Ir", 5.529, 2.757, 19.475], ["Al", 5.529, 0.428, 20.615]]}}, "notes_on_the_results": {"doubts": ["In the transmission's longer slab r²SCAN leaves a force of 0.22 eV/Å on a relaxed atom."]}, "run_times": ["r²SCAN relaxation between two leads, in our DFT code (170 atoms): 375 s on 32 vCPUs (AMD EPYC).", "r²SCAN transmission in our DFT code, in which at least one calculation stopped for want of memory: 568 s on 32 vCPUs (AMD EPYC).", "r²SCAN transmission in our DFT code (254 atoms): 853 s on one H100.", "PBEsol transmission in our DFT code (254 atoms): 13,334 s on 32 vCPUs (AMD EPYC 9755).", "LAK transmission in our DFT code, in which at least one calculation stopped for want of memory: 1,194 s on 32 vCPUs (Intel Xeon).", "LAK transmission in our DFT code (254 atoms): 1,117 s on one H100.", "PBEsol+SOC transmission in our DFT code (254 atoms): 3,212 s on one H100."]}